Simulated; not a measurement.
{"formula": "Ti2NbCu", "space_group": "P4/mmm", "property": "optical response and colour of a metal", "method": {"name": "r²SCAN", "program": "dft", "known_error": "In our tests on 21 metals, its reflectance near 633 nm missed the measured one by 4 percentage points in the median, but by 19 to 28 in copper, TiN and AuAl₂, and in an earlier test by 38 in VN."}, "notes": ["The spectrum is that of independent particles, without local fields or spin–orbit coupling. The free electrons' damping isn't calculated, but taken as 0.1 eV. The transitions between bands are smeared by 0.1 eV, and their lifetimes, which would smooth peaks and dips, are left out.", "A reflectance is a flat surface's at normal incidence, and the colour is that of its mirror reflection in daylight. They and ε are means over polarisations. The film is free-standing and has that mean ε, and the sunlight is AM1.5G. The sphere is far smaller than the wavelength, and a value for a range is a mean over photon energy.", "r²SCAN puts the filled d bands of Cu too high, so any transitions from them begin too low, in a true metal by some tenths of an eV. These are the figures of the magnetic order that is given, and can change much with that order. The plasma energy and colour can be far off if the moments are false.", "The lowest plasmon is taken as the first energy at which ε₁ rises through zero with an ε₂ under 2, or under 5 if that zero is sharp. The strongest peak of energy loss can lie far higher. Over 8 eV ε₁ often grazes zero, so the plasmon can be many eV wide, and another zero could have counted. Its energy hasn't been tested against measurement."], "caution": "The crystal's structure or ground state is in some doubt; see the notes after the results.", "structure": {"cell": {"a": 3.212, "c": 6.161}, "sites": [["Ti", "2g", 0, 0, 0.2567], ["Nb", "1c", 0.5, 0.5, 0], ["Cu", "1d", 0.5, 0.5, 0.5]], "relaxed_in": "r²SCAN", "starting_structure": "a calculated one from the Alexandria database"}, "values": {"unscreened_plasma_energy_of_free_electrons_eV": 4.02, "least_unscreened_plasma_energy_over_polarisations_eV": 3.55, "polarisation_of_plasmon_and_onset": "across c", "lowest_plasmon_eV": 12.72, "interband_onset_eV": null, "reflectance_percent": {"450 nm": 54, "550 nm": 58, "633 nm": 60, "650 nm": 60}, "permittivity_at_633_nm": {"ε1": -4.2, "ε2": 25}, "interband_ε2": {"0.5 eV": 107, "0.75 eV": 62, "1 eV": 48, "1.25 eV": 29, "1.5 eV": 27, "2 eV": 24, "3 eV": 13, "5 eV": 9.2}, "plasmonic_quality_−ε1/ε2_at_633_nm": 0.17, "colour_CIELAB": {"L*": 81, "a*": 0, "b*": 4, "C*": 4}, "sunlight_absorbed_by_an_opaque_piece_percent": 36, "daylight_through_a_10_nm_film_percent": 21, "width_of_hyperbolic_range_eV": 0.0, "absorption_of_a_small_sphere_in_water_um2_per_um3": {"400 to 700 nm": 15, "700 to 1350 nm": 4.5}, "mean_interband_ε2_from_800_to_2500_nm": 49}, "ground_state": {"method": "r²SCAN", "program": "dft", "energy_above_hull_meV_per_atom": 78, "magnetic_order": "antiferromagnetic"}, "notes_on_the_results": {"notes": ["The free electrons' plasma energy is 4.02 eV (4.2 across c and 3.6 along c). The plasmon is given for light polarised across c, where the crystal conducts best. That polarisation's ε₁ first rises through zero at 3.26 eV, but with an ε₂ of 12 that is too damped to count as a plasmon. The lowest zero that is sharp, or has little loss, is the plasmon at 12.72 eV.", "Up to 8 eV, the mean ε₂ of the transitions between bands has a local peak of 17 at 3.8 eV. For light polarised across c, the ε₂ of the transitions between bands is already over 1 at 0.3 eV, the lowest energy that is looked at, so no onset is given. A clear window, in which it stays under 1 just above the plasmon, is looked for only where the plasmon lies under 5 eV.", "At 633 nm, depending on the polarisation, it reflects 61% across c and 59% along c, a contrast of 2 points.", "The absorption of a small sphere of it in water has no strong, clear peak between 0.5 and 5 eV, but rises to 54 μm² per μm³ by 5 eV. The sphere's plasmon needs ε₁ near −3.5 and a small ε₂.", "From 1.32 eV to 1.88 eV, ε₁ is negative for one polarisation and positive for another, and that is the widest of several such stretches. But to count as hyperbolic it has to be larger in size than ε₂ in both, and no such range is 0.05 eV wide. Within that stretch it comes nearest at 1.72 eV, where ε is −8.4 + 24i across c and 2.7 + 28i along c.", "The remaining notes are on the crystal's structure and ground state.", "DFT often gives a metal weak moments that the real one lacks, so this one's may not be real."]}, "run_times": {"this_property": ["r²SCAN single point with independent-particle optics (8 atoms, 1,728 k-points, 127 bands, k·p interpolation between the k-points, spin-polarised): 3.2 min on 16 vCPUs (Intel Xeon)."]}}